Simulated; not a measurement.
{"formula": "MgZrCo", "space_group": "Cmcm", "property": "electric field gradients and quadrupole couplings", "method": {"name": "r²SCAN", "program": "dft", "known_error": "In our tests on 74 crystals, none a known magnet or with a U, 83 quadrupole couplings lay typically 10% from the measured ones, but small ones can be far off, and in four salts with nearly degenerate d orbitals Fe's Mössbauer splittings were mostly 1.6 to 3 times too large."}, "notes": ["The gradients are for atoms at rest. Vzz is the tensor's principal value of largest size. A coupling is the size of eQVzz/h, for the isotope's tabulated quadrupole moment Q (Stone, IAEA, INDC(NDS)-0833, 2021).", "The gradients are those of the magnetic state, whose order, uneven filling of the orbitals or slight distortion can give a site a gradient or an asymmetry that the structure's symmetry forbids. Where it makes a site's atoms differ, the largest is given. An NQR line leaves out the hyperfine field of that order, which would split it.", "The remaining notes are on the crystal's structure and ground state.", "r²SCAN puts the magnetic metals Cr, Fe and Co too low in energy beside many of their compounds, so one that has been made can seem unstable, most of all where that element is among its competing phases.", "r²SCAN can give a metal moments that are too large, or that the real one lacks, and can choose the wrong order."], "caution": "Some of these results are doubtful; see the notes after them.", "values": {"sites": {"Mg": {"Vzz_1e21_V_per_m2": -1.47, "asymmetry": 0.38, "isotope": "25Mg", "quadrupole_coupling_size_MHz": 7.07, "highest_NQR_line_MHz": 2.07}, "Zr": {"Vzz_1e21_V_per_m2": 3.75, "asymmetry": 0.34, "isotope": "91Zr", "quadrupole_coupling_size_MHz": 16.0, "highest_NQR_line_MHz": 4.69}, "Co": {"Vzz_1e21_V_per_m2": 5.8, "asymmetry": 0.35, "Vzz_axis": "along a", "isotope": "59Co", "quadrupole_coupling_size_MHz": 58.9, "highest_NQR_line_MHz": 12.5}}}, "structure": {"cell": {"a": 3.169, "b": 17.145, "c": 4.101}, "sites": [["Mg", "4c", 0, 0.2001, 0.25], ["Zr", "4c", 0, 0.4217, 0.25], ["Co", "4c", 0, 0.0488, 0.25]], "relaxed_in": "r²SCAN", "starting_structure": "a calculated one from the Alexandria database"}, "ground_state": {"method": "r²SCAN", "program": "dft", "energy_above_hull_meV_per_atom": 83, "magnetic_order": "antiferromagnetic"}, "notes_on_the_results": {"notes": ["By Löwdin's projections, Co's d orbitals hold 7.92 electrons, and dxy + dx²−y² − (dxz + dyz)/2 − dz² is +0.09, with z along the axis of Vzz. These counts move charge from anions to cations, so they compare only between sites with like neighbours, and to about 0.03 electron. A positive imbalance makes Vzz more positive, but uneven p orbitals, which aren't counted, often outweigh it.", "At Mg and Zr, a coarser mesh of k-points may change the gradient by up to a quarter, or by 0.04 × 10²¹ V/m² where it is small.", "The remaining notes are on the crystal's structure and ground state.", "Against the structure on which the magnetic orders were first compared, the lowest one's relaxation strains the crystal by up to 3.4% and shifts atoms by up to 0.10 Å."]}, "run_times": {"this_property": ["r²SCAN single point with electric field gradients, 2 runs (12 atoms, spin-polarised): 32 s (396 k-points) and 54 s (858 k-points) on 16 vCPUs (AMD EPYC).", "r²SCAN single point (12 atoms, 540 k-points, spin-polarised): 45 s on 16 vCPUs (AMD EPYC).", "Together these used 35 vCPU-minutes."]}}